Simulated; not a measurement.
{"formula": "CaMg(CO3)2", "space_group": "R-3", "property": "surface energy and band edges", "of": {"face": "(0 1 -1 2)", "termination": "C, with O at 0.12 Å beneath it as cut"}, "method": {"name": "r²SCAN on a slab, with HSE06 for the band edges that are marked so", "program": "dft", "known_error": "In our tests on ten faces, ionisation energies were on average 0.4 eV off in HSE06 and 0.8 in r²SCAN, and up to 1.1 and 1.7 too low (MgO), and seven faces' affinities 0.3 and 0.4 eV off on average, and up to 0.9 and 1.2; the surface energy is untested."}, "notes": ["The band edges are the crystal's own, and leave out the face's states in the gap.", "The cut parts a slightly buckled plane of atoms, and a face that ends in the whole plane can have very different values.", "The cut breaks 6.9 Ca–O (2.38 Å) and 6.9 C–O (1.28 Å) bonds per nm², for the two new faces together.", "The slab is bare and stoichiometric. A learned potential (PET-OMat) chose its cut and starting positions, from which r²SCAN relaxed it, with its middle held. A reconstruction may have been missed.", "The remaining notes are on the crystal's structure and ground state.", "The gap in r²SCAN is typically 20 to 30% too narrow, by our tests."], "caution": "Some of these results are doubtful; see the notes after them.", "structure": {"cell": {"a": 4.81, "c": 15.937}, "sites": [["Ca", "3a", 0, 0, 0], ["Mg", "3b", 0, 0, 0.5], ["C", "6c", 0, 0, 0.2427], ["O", "18f", 0.0342, 0.2826, 0.2437]], "relaxed_in": "r²SCAN", "starting_structure": "a measured one from the Crystallography Open Database", "slab": {"atoms": 50, "thickness_A": 18.5, "surface_cell": {"a": 4.81, "b": 5.99, "gamma": 90.0}}}, "values": {"surface_energy_J_per_m2": 0.75, "ionisation_energy_eV": 7.88, "electron_affinity_eV": 2.01, "ionisation_energy_hse06_eV": 8.82, "electron_affinity_hse06_eV": 1.61, "gap_at_face_eV": 5.31, "filled_surface_states_above_valence_top_eV": 0.57, "tensile_surface_stress_averaged_over_directions_N_per_m": 0.5, "outer_atoms_move_out_from_slab_middle_A": {"C": -0.61}}, "ground_state": {"method": "r²SCAN", "program": "dft", "energy_above_hull_meV_per_atom": 0, "magnetic_order": "none"}, "notes_on_the_results": {"notes": ["Relaxing forms new C–O bonds of 1.30 Å in place of severed ones.", "It moves O atoms by up to 1.2 Å, so the values are of a face that has rearranged, and may no longer end as it was cut."]}, "run_times": {"this_property": ["The learned potential PET-OMat, first guess at the structure, which DFT may not use (10 atoms): 10 s on 4 vCPUs (AMD EPYC).", "The learned potential PET-OMat, screening and relaxations of candidate slabs, 3 runs (at most 128 atoms): from 2.4 min (1 face) to 13 min (13 faces) on 16 vCPUs (AMD EPYC), summing to 18 min.", "r²SCAN relaxation in a fixed cell, 8 runs (cell with vacuum): from 14 s (30 atoms, 12 k-points, 7 steps) to 43 s (80 atoms, 8 k-points, 6 steps) on 16 vCPUs (AMD EPYC), summing to 3.9 min.", "r²SCAN single point, 11 runs: from 8 s (20 atoms, 75 k-points) to 32 s (80 atoms, 15 k-points, cell with vacuum) on 16 vCPUs, summing to 3.5 min.", "r²SCAN single point, 4 runs: from 9 s (10 atoms, 135 k-points) to 26 s (40 atoms, 6 k-points, cell with vacuum) on 4 vCPUs (AMD EPYC), summing to 62 s.", "r²SCAN single point with band energies, 4 runs (cell with vacuum): from 37 s (50 atoms, 20 k-points, bands at 38 k-points) to 84 s (80 atoms, 15 k-points, bands at 29 k-points) on 16 vCPUs (AMD EPYC), summing to 4.2 min.", "r²SCAN single point with band energies, 2 runs (10 atoms, bands at 1 k-point): 5 s (81 k-points) and 6 s (4×4×4 k-mesh) on 4 vCPUs (AMD EPYC).", "HSE06 single point with band energies (10 atoms, 4×4×4 k-mesh, bands at 3 k-points): 11 s on 16 vCPUs (AMD EPYC).", "HSE06 single point, 4 runs (cell with vacuum): from 3.9 min (40 atoms, 6 k-points) to 12 min (60 atoms, 6 k-points) on 16 vCPUs (AMD EPYC), summing to 32 min.", "Together these used 17 vCPU-hours.", "These runs were for 4 cuts of its faces together."]}}